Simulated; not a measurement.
{"formula": "TiN", "space_group": "Fm-3m", "property": "the elastic constants, and the bulk, shear and Young's moduli", "method": {"name": "small strains, starting from the crystal as relaxed in AM05", "program": "VASP 6.6.1", "run_in": "AM05", "as_run": ["VASP strained the relaxed crystal, in AM05."], "in_general": "The cell is strained slightly along each independent direction, its atoms are relaxed, and the elastic constants are read from the stresses, in the ground state's own method and magnetic order. The moduli are Hill's means for a dense polycrystal at 0 K. They say how a perfect crystal gives at first, and nothing of when it yields or breaks. Our DFT code, VASP or ABINIT gives the forces and stresses, and our own scripts fit the constants to them. Outside our DFT code they also relax the atoms, and they correct VASP's stress for its cutoff."}, "notes": ["VASP strained the relaxed crystal, in AM05."], "structure": {"cell": {"a": 4.199}, "sites": [["Ti", "4a", 0, 0, 0], ["N", "4b", 0.5, 0.5, 0.5]], "relaxed_in": "AM05", "starting_structure": "a measured one from the Crystallography Open Database"}, "values": {"bulk_modulus_in_GPa": 301, "shear_modulus_in_GPa": 203, "Young's_modulus_in_GPa": 498}, "notes_on_the_results": {"notes": ["Elastic constants in GPa (atoms relaxed under strains of about 2%): C₁₁ = 649, C₁₂ = 127, C₄₄ = 172.", "A polycrystal, by Hill's mean: bulk modulus 301 GPa, shear modulus 203 GPa, Young's modulus 498 GPa, Poisson's ratio 0.22."]}, "run_times": {"this_calculation": ["The learned potential PET-OMat, finite-difference Hessian to precondition DFT's relaxation, 2 runs (2 atoms): 1 s each on 4 vCPUs (AMD EPYC).", "VASP, AM05 relaxation in a fixed cell for the elastic constants, 2 runs (2 atoms, 27×27×27 k-mesh, 1 step): 88 to 97 s each on 16 vCPUs.", "Together these used 49 vCPU-minutes."]}}